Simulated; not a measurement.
{"material": "amorphous Ta₁O₁.₅₂N₀.₆₅ on monolayer MoS₂", "family": "amorphous insulators on monolayer channels", "design": {"channel": "MoS2", "host": "Ta", "guest": null, "share": 0.5, "nitrogen": 0.3}, "what": "one periodic stack of amorphous Ta₁O₁.₅₂N₀.₆₅ and monolayer MoS₂, with two interfaces", "formula": "Mo12Ta35H8N23O57S24", "method": "A stack is periodic, with one perfect trigonal prismatic sheet of 12 formula units between the two faces of a film of the insulator. The film was melted and quenched alone by the learned potential PET-MAD, with every mass set to 25 u, and four hydrogens on each face, which extra anions balance (two H₂O in an oxide). Restraints kept it within 21 Å, the anions apart, and each hydrogen on an anion near its face. That potential, with D3's dispersion, laid the sheet on the film and set the stack's height. Then r²SCAN+rVV10 relaxed its atoms for up to about eight steps at Γ, and r²SCAN at one other k-point lined up the sheet and the film's middle by the potentials at their atoms. The insulator's edges are medians over 6 cells of the glass alone, which PET-MAD quenched and r²SCAN relaxed. They are from PBE0 with 1/ε∞ of exact exchange, in one snapshot of PET-MAD's zero-point and 300 K vibrations. The sheet is cut from the 2H crystal, as r²SCAN+rVV10 relaxes that. Its edges are the free sheet's in HSE06, each moved as spin–orbit coupling moves r²SCAN's. The code is our DFT code, but for the crystal, the spin–orbit shifts and the glass's ε∞, which are VASP's.", "check_against_measurements": {"summary": "This method failed its check, against 20 barriers for holes by photoemission on MoS₂ and WS₂ of one or more layers. A change of insulator was 1.31 eV off (root mean square), where 0.5 was allowed and predicting no change gives 1.28. The values were 1.0 eV off, and the worst, one each of TiO₂ and ZnO, 2.5 eV. Three changes of channel on silica were 0.95 eV off, against 0.57. Six conduction edges by internal photoemission were from 0.4 eV too low to 1.4 eV too high. These figures are from before hydrogen was tethered to the anions in the melt. The channel's gap, which the barrier for electrons subtracts, is unchecked, as are the density, the permittivity and the bonds.", "properties": {}}, "caveats": ["The barriers rest on the dipoles of the film's faces, which the potential and the assumed amount of hydrogen set, and the standard errors leave that out. The potential feels no long-range field, and nothing keeps a film unpolarised. So a stack's barriers are for the film's middle, between faces whose own can differ by 2 eV. An insulator that is grown on a sheet may meet it quite differently, and its screening of the sheet's gap isn't included.", "A stack has a gap if r²SCAN gives it over 0.3 eV at its one k-point. The others are averaged in, and the mean is unsound if they are the majority.", "By our own rule, a cell is partly crystallised if its cations' strongest Bragg peak is over half a perfect crystal's. Glassy ones have 0.15 to 0.4 of it, and some lie between.", "The hybrid's gaps of these glasses can miss those of real films by about 2 eV either way. Silica's is 9.9 eV against a measured 8.9 (Afanas'ev and Stesmans, 2000).", "The quick quench leaves defects in some films, such as molecules of water, or silicon with under four anions."], "this_stack": {"electron_barrier_ev": 0.701, "hole_barrier_ev": 1.028, "r2scan_gap_at_one_k_point_ev": 2.112}, "mean_of_all_stacks": {"electron_barrier_ev": 0.726, "hole_barrier_ev": 0.997, "percent_with_a_gap": 93.75}, "partly_crystallised": false, "strongest_bragg_peak_of_the_cations": 0.302, "closest_pair_across_without_hydrogen": {"atoms": "S–O", "angstrom": 2.95}, "hydrogens_on_no_anion": 0, "quench_ps": 13.8, "structure_from_learned_potential": {"lattice_angstrom": [[11.0, 0.0, 0.0], [-5.5, 9.526, 0.0], [0.0, 0.0, 26.019]], "sites_fractional": [["Mo", 0.1468, 0.6588, 0.0694], ["S", 0.8162, 0.3284, 0.0085], ["S", 0.8155, 0.328, 0.1282], ["Mo", 0.3148, 0.9951, 0.069], ["S", 0.9826, 0.6609, 0.0091], ["S", 0.9805, 0.6603, 0.1286], ["Mo", 0.1494, 0.1612, 0.0683], ["S", 0.8166, 0.827, 0.0083], ["S", 0.8148, 0.8273, 0.1278], ["Mo", 0.3157, 0.4943, 0.0682], ["S", 0.9831, 0.1613, 0.0084], ["S", 0.9812, 0.16, 0.1275], ["Mo", 0.4817, 0.8267, 0.0684], ["S", 0.1491, 0.4948, 0.0089], ["S", 0.1494, 0.493, 0.1287], ["Mo", 0.4828, 0.3284, 0.0679], ["S", 0.1488, 0.9938, 0.009], ["S", 0.1482, 0.9949, 0.1285], ["Mo", 0.6488, 0.6606, 0.0679], ["S", 0.3157, 0.328, 0.0084], ["S", 0.3173, 0.3288, 0.1275], ["Mo", 0.8158, 0.9936, 0.0678], ["S", 0.4821, 0.6614, 0.0082], ["S", 0.4826, 0.6606, 0.128], ["Mo", 0.6493, 0.1613, 0.0681], ["S", 0.3119, 0.8264, 0.0105], ["S", 0.315, 0.8278, 0.128], ["Mo", 0.8153, 0.4945, 0.0683], ["S", 0.4817, 0.1605, 0.0086], ["S", 0.4837, 0.1629, 0.128], ["Mo", 0.9823, 0.8272, 0.0686], ["S", 0.6494, 0.4947, 0.0082], ["S", 0.6486, 0.4947, 0.1278], ["Mo", 0.9827, 0.3278, 0.0684], ["S", 0.6482, 0.9933, 0.0084], ["S", 0.6497, 0.9949, 0.1278], ["O", 0.8132, 0.0612, 0.6608], ["O", 0.5809, 0.0762, 0.7103], ["O", 0.4777, 0.2849, 0.7009], ["Ta", 0.5983, 0.2395, 0.7355], ["O", 0.9055, 0.9863, 0.4164], ["Ta", 0.4839, 0.5852, 0.3502], ["Ta", 0.7537, 0.8041, 0.4456], ["Ta", 0.663, 0.7952, 0.5566], ["N", 0.0075, 0.3161, 0.6878], ["O", 0.086, 0.4627, 0.2699], ["O", 0.6784, 0.2228, 0.8019], ["O", 0.411, 0.8531, 0.9088], ["O", 0.4372, 0.9064, 0.3877], ["O", 0.6472, 0.9443, 0.5877], ["O", 0.7462, 0.4206, 0.3879], ["O", 0.2772, 0.5631, 0.754], ["Ta", 0.4231, 0.7599, 0.7502], ["N", 0.5443, 0.8116, 0.6896], ["N", 0.4058, 0.4912, 0.673], ["O", 0.8083, 0.7747, 0.5921], ["O", 0.823, 0.8144, 0.6948], ["Ta", 0.862, 0.3486, 0.4078], ["O", 0.2771, 0.561, 0.3563], ["Ta", 0.376, 0.881, 0.5363], ["N", 0.1857, 0.3638, 0.6049], ["O", 0.9815, 0.6419, 0.6939], ["N", 0.4671, 0.77, 0.5183], ["O", 0.7119, 0.1564, 0.4096], ["O", 0.4719, 0.2946, 0.2787], ["O", 0.8494, 0.1884, 0.2431], ["Ta", 0.0818, 0.6077, 0.4719], ["Ta", 0.4244, 0.8503, 0.3094], ["N", 0.0767, 0.8235, 0.6221], ["O", 0.8464, 0.0598, 0.7645], ["O", 0.9313, 0.5831, 0.3079], ["Ta", 0.4343, 0.6185, 0.4744], ["Ta", 0.182, 0.3977, 0.4017], ["Ta", 0.5192, 0.0701, 0.4254], ["O", 0.4172, 0.4787, 0.2917], ["Ta", 0.167, 0.0201, 0.6075], ["O", 0.2305, 0.2875, 0.7315], ["O", 0.402, 0.2489, 0.4973], ["O", 0.3303, 0.225, 0.6009], ["O", 0.8839, 0.3217, 0.6033], ["O", 0.2202, 0.7933, 0.4925], ["O", 0.2293, 0.7574, 0.3158], ["N", 0.0187, 0.5859, 0.4018], ["O", 0.0879, 0.0154, 0.5386], ["O", 0.5629, 0.6812, 0.871], ["N", 0.4999, 0.0462, 0.4971], ["O", 0.7779, 0.3692, 0.7097], ["N", 0.534, 0.8878, 0.8086], ["N", 0.8128, 0.9238, 0.5068], ["O", 0.9586, 0.8256, 0.3461], ["O", 0.3746, 0.056, 0.8809], ["Ta", 0.0111, 0.0685, 0.4875], ["Ta", 0.4036, 0.433, 0.6021], ["N", 0.843, 0.7039, 0.4346], ["N", 0.3019, 0.8231, 0.729], ["O", 0.6234, 0.6538, 0.5004], ["O", 0.867, 0.5292, 0.6084], ["Ta", 0.0489, 0.0171, 0.3593], ["Ta", 0.8736, 0.692, 0.6404], ["N", 0.3984, 0.4526, 0.415], ["N", 0.1476, 0.2705, 0.4672], ["N", 0.2265, 0.5404, 0.4628], ["Ta", 0.8614, 0.4236, 0.5418], ["N", 0.1438, 0.2521, 0.235], ["O", 0.3191, 0.0212, 0.5633], ["Ta", 0.1993, 0.7679, 0.6667], ["Ta", 0.2162, 0.441, 0.6968], ["O", 0.2701, 0.0316, 0.6738], ["Ta", 0.9471, 0.4541, 0.6665], ["Ta", 0.1481, 0.3897, 0.5308], ["N", 0.052, 0.0828, 0.646], ["N", 0.4421, 0.1845, 0.3949], ["O", 0.0947, 0.5259, 0.5477], ["O", 0.5421, 0.6435, 0.6023], ["Ta", 0.5644, 0.8528, 0.8792], ["Ta", 0.4922, 0.2152, 0.562], ["O", 0.1506, 0.0524, 0.4336], ["N", 0.0011, 0.3469, 0.3604], ["O", 0.5633, 0.7321, 0.417], ["O", 0.6766, 0.317, 0.5247], ["Ta", 0.5881, 0.6512, 0.6924], ["O", 0.5536, 0.6482, 0.7609], ["Ta", 0.9763, 0.2044, 0.6235], ["O", 0.5659, 0.142, 0.6112], ["O", 0.9273, 0.6008, 0.5109], ["Ta", 0.3231, 0.2461, 0.4359], ["O", 0.4205, 0.8178, 0.2391], ["Ta", 0.0849, 0.5666, 0.3261], ["O", 0.2108, 0.041, 0.318], ["Ta", 0.4052, 0.1476, 0.3203], ["O", 0.5341, 0.7676, 0.322], ["O", 0.6646, 0.6022, 0.3478], ["N", 0.3674, 0.8508, 0.6158], ["O", 0.9836, 0.1933, 0.544], ["O", 0.0804, 0.0164, 0.7454], ["N", 0.1578, 0.5756, 0.662], ["O", 0.6976, 0.5669, 0.6742], ["Ta", 0.2835, 0.1478, 0.7297], ["Ta", 0.7102, 0.0686, 0.8057], ["Ta", 0.0023, 0.2561, 0.2792], ["O", 0.4937, 0.0473, 0.2992], ["O", 0.402, 0.1417, 0.7798], ["O", 0.1925, 0.243, 0.3693], ["Ta", 0.5528, 0.967, 0.644], ["O", 0.959, 0.0803, 0.3173], ["Ta", 0.843, 0.625, 0.3697], ["N", 0.7343, 0.0293, 0.8737], ["N", 0.9324, 0.375, 0.477], ["O", 0.359, 0.4715, 0.5301], ["Ta", 0.9256, 0.0041, 0.7086], ["O", 0.5586, 0.4072, 0.584], ["H", 0.133, 0.1779, 0.2099], ["H", 0.4475, 0.4068, 0.2809], ["H", 0.2467, 0.322, 0.2415], ["H", 0.3829, 0.8186, 0.2056], ["H", 0.3904, 0.9312, 0.9], ["H", 0.3867, 0.0823, 0.8444], ["H", 0.5696, 0.6447, 0.8375], ["H", 0.4314, 0.1415, 0.8996]]}, "structure_after_r2scan": {"lattice_angstrom": [[11.0, 0.0, 0.0], [-5.5, 9.526, 0.0], [0.0, 0.0, 26.019]], "sites_fractional": [["Mo", 0.119, 0.6762, 0.0693], ["S", 0.7871, 0.344, 0.0084], ["S", 0.7864, 0.3434, 0.1286], ["Mo", 0.2865, 0.0113, 0.0691], ["S", 0.9536, 0.6771, 0.0088], ["S", 0.952, 0.6765, 0.129], ["Mo", 0.1201, 0.1777, 0.0683], ["S", 0.7874, 0.844, 0.0082], ["S", 0.7861, 0.8437, 0.1284], ["Mo", 0.287, 0.5111, 0.0679], ["S", 0.9535, 0.1776, 0.0083], ["S", 0.9529, 0.1766, 0.1283], ["Mo", 0.4535, 0.844, 0.0685], ["S", 0.1194, 0.511, 0.0086], ["S", 0.1205, 0.5093, 0.1289], ["Mo", 0.4541, 0.3445, 0.0678], ["S", 0.1202, 0.0105, 0.0087], ["S", 0.1195, 0.0111, 0.1288], ["Mo", 0.6202, 0.6772, 0.068], ["S", 0.2867, 0.3441, 0.0079], ["S", 0.2884, 0.3453, 0.1276], ["Mo", 0.7869, 0.0106, 0.0682], ["S", 0.4541, 0.6787, 0.0078], ["S", 0.4537, 0.6765, 0.128], ["Mo", 0.6203, 0.1772, 0.0683], ["S", 0.2845, 0.8436, 0.0098], ["S", 0.2865, 0.844, 0.1288], ["Mo", 0.7864, 0.5103, 0.0685], ["S", 0.453, 0.1764, 0.0084], ["S", 0.4545, 0.1787, 0.1285], ["Mo", 0.9533, 0.8438, 0.0687], ["S", 0.6209, 0.5111, 0.0079], ["S", 0.6196, 0.5106, 0.1283], ["Mo", 0.9533, 0.3436, 0.0686], ["S", 0.62, 0.0098, 0.0083], ["S", 0.6208, 0.0113, 0.1283], ["O", 0.8254, 0.0525, 0.6624], ["O", 0.5961, 0.0709, 0.7102], ["O", 0.4861, 0.2692, 0.6969], ["Ta", 0.6073, 0.2314, 0.7356], ["O", 0.9116, 0.9811, 0.4158], ["Ta", 0.4887, 0.5843, 0.3498], ["Ta", 0.7601, 0.7961, 0.444], ["Ta", 0.674, 0.7907, 0.5566], ["N", 0.0169, 0.3097, 0.6877], ["O", 0.0904, 0.4571, 0.2706], ["O", 0.6842, 0.2099, 0.8017], ["O", 0.4125, 0.8535, 0.9092], ["O", 0.441, 0.9026, 0.3868], ["O", 0.6595, 0.9406, 0.5884], ["O", 0.7535, 0.4218, 0.3885], ["O", 0.2846, 0.5529, 0.7528], ["Ta", 0.4334, 0.7472, 0.7493], ["N", 0.5569, 0.8048, 0.689], ["N", 0.4174, 0.4821, 0.6722], ["O", 0.8204, 0.7737, 0.5919], ["O", 0.836, 0.8065, 0.6947], ["Ta", 0.8674, 0.3463, 0.4069], ["O", 0.2817, 0.5574, 0.3577], ["Ta", 0.3828, 0.8757, 0.5351], ["N", 0.1953, 0.3579, 0.6055], ["O", 0.9949, 0.6413, 0.6931], ["N", 0.4751, 0.7644, 0.5206], ["O", 0.716, 0.1547, 0.4083], ["O", 0.4845, 0.3032, 0.2776], ["O", 0.8441, 0.1822, 0.2483], ["Ta", 0.0876, 0.602, 0.4721], ["Ta", 0.4364, 0.8542, 0.3078], ["N", 0.0872, 0.8128, 0.6179], ["O", 0.8559, 0.0451, 0.7663], ["O", 0.9418, 0.583, 0.3089], ["Ta", 0.4405, 0.6166, 0.4745], ["Ta", 0.1844, 0.391, 0.4016], ["Ta", 0.5235, 0.0661, 0.4239], ["O", 0.4292, 0.4819, 0.2928], ["Ta", 0.1742, 0.0116, 0.6063], ["O", 0.2401, 0.2781, 0.7281], ["O", 0.4138, 0.2443, 0.4967], ["O", 0.3382, 0.217, 0.6], ["O", 0.8925, 0.314, 0.6041], ["O", 0.2269, 0.7881, 0.4915], ["O", 0.2413, 0.7549, 0.3123], ["N", 0.0299, 0.5794, 0.4015], ["O", 0.095, 0.0066, 0.5375], ["O", 0.5705, 0.6787, 0.8846], ["N", 0.5072, 0.0403, 0.4959], ["O", 0.79, 0.3653, 0.7108], ["N", 0.5421, 0.8723, 0.8089], ["N", 0.8189, 0.9193, 0.5048], ["O", 0.9705, 0.8242, 0.3458], ["O", 0.3705, 0.053, 0.8795], ["Ta", 0.0184, 0.0612, 0.4867], ["Ta", 0.4134, 0.4259, 0.6013], ["N", 0.8632, 0.7079, 0.4354], ["N", 0.3175, 0.8176, 0.7278], ["O", 0.6338, 0.6526, 0.4995], ["O", 0.8777, 0.5221, 0.6086], ["Ta", 0.0579, 0.0153, 0.3594], ["Ta", 0.8864, 0.6887, 0.6397], ["N", 0.4062, 0.4489, 0.4147], ["N", 0.155, 0.2659, 0.4668], ["N", 0.2344, 0.5356, 0.4629], ["Ta", 0.8699, 0.4144, 0.5426], ["N", 0.1417, 0.2421, 0.236], ["O", 0.3288, 0.0148, 0.5629], ["Ta", 0.2106, 0.7641, 0.6661], ["Ta", 0.2265, 0.4352, 0.694], ["O", 0.2734, 0.0149, 0.6725], ["Ta", 0.9548, 0.4479, 0.667], ["Ta", 0.1592, 0.3836, 0.5312], ["N", 0.0628, 0.0758, 0.6462], ["N", 0.4448, 0.1804, 0.3936], ["O", 0.1012, 0.5162, 0.5471], ["O", 0.5535, 0.637, 0.6019], ["Ta", 0.5659, 0.8486, 0.8815], ["Ta", 0.5016, 0.2076, 0.5619], ["O", 0.1574, 0.0492, 0.4326], ["N", 0.0078, 0.3415, 0.3601], ["O", 0.5658, 0.7315, 0.418], ["O", 0.6858, 0.3082, 0.5247], ["Ta", 0.5996, 0.6434, 0.6908], ["O", 0.561, 0.6374, 0.7587], ["Ta", 0.9832, 0.1946, 0.6245], ["O", 0.5733, 0.1325, 0.6109], ["O", 0.9345, 0.5926, 0.5115], ["Ta", 0.3333, 0.2476, 0.4364], ["O", 0.4414, 0.8328, 0.2368], ["Ta", 0.0959, 0.5662, 0.3261], ["O", 0.2191, 0.0409, 0.316], ["Ta", 0.4117, 0.1507, 0.3193], ["O", 0.5406, 0.7684, 0.3213], ["O", 0.6772, 0.6117, 0.3517], ["N", 0.3758, 0.8427, 0.615], ["O", 0.9947, 0.1872, 0.5439], ["O", 0.093, 0.0051, 0.7455], ["N", 0.1675, 0.5705, 0.6616], ["O", 0.7098, 0.5593, 0.6726], ["Ta", 0.2931, 0.1396, 0.7274], ["Ta", 0.7167, 0.0566, 0.8055], ["Ta", 0.0018, 0.2506, 0.2807], ["O", 0.5035, 0.054, 0.3004], ["O", 0.4142, 0.1402, 0.7785], ["O", 0.2014, 0.241, 0.3689], ["Ta", 0.56, 0.9574, 0.6443], ["O", 0.9638, 0.0752, 0.3184], ["Ta", 0.8522, 0.6256, 0.37], ["N", 0.7343, 0.0227, 0.8743], ["N", 0.9387, 0.3689, 0.4756], ["O", 0.3687, 0.4671, 0.53], ["Ta", 0.938, 0.9953, 0.71], ["O", 0.5685, 0.4001, 0.5837], ["H", 0.1271, 0.1646, 0.2115], ["H", 0.4639, 0.3895, 0.2789], ["H", 0.2457, 0.311, 0.2407], ["H", 0.4125, 0.8579, 0.2053], ["H", 0.391, 0.9301, 0.8997], ["H", 0.3901, 0.0844, 0.8436], ["H", 0.605, 0.642, 0.8582], ["H", 0.4176, 0.1365, 0.9001]]}, "definitions": "The barrier for holes is the channel's valence edge less the insulator's, and that for electrons is the insulator's conduction edge less the channel's. By our own rule, the glass's valence edge passes over one filled level for every 20 anions, which in oxides usually puts it 0.2 to 0.7 eV under the highest, and with nitrogen can put it further. Its conduction edge passes over up to as many empty levels that are spread over fewer than ten atoms.", "run_times": ["r²SCAN and HSE06 on the channel in our DFT code, 2 runs (3 to 12 atoms): 8 to 30 s each on 16 vCPUs (AMD EPYC, Intel Xeon).", "melt, quench and vibrations of the glass with PET-MAD, 6 runs (98 atoms): 1,614 to 2,679 s each on 4 vCPUs (AMD EPYC).", "r²SCAN relaxation of the glass in our DFT code, 6 runs (98 atoms): 198 to 735 s each on 16 vCPUs (AMD EPYC, Intel Xeon).", "levels of the glass in our DFT code, once with HSE06 and twice with dielectric-dependent PBE0, 6 runs (98 atoms): 195 to 745 s each on 16 vCPUs (AMD EPYC, Intel Xeon).", "melt and quench of the film with PET-MAD, 16 runs (123 atoms): 758 to 1,588 s each on 4 vCPUs (AMD EPYC, Intel Xeon).", "relaxation of the sheet on the film with PET-MAD and D3, 16 runs (159 atoms): 485 to 645 s each on 4 vCPUs (AMD EPYC).", "r²SCAN+rVV10 relaxation of the stack in our DFT code, 16 runs (159 atoms): 63 to 234 s each on 16 vCPUs (AMD EPYC, Intel Xeon)."]}